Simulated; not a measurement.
{"formula": "CuAl2", "space_group": "I4/mcm", "property": "relaxed structure and ground state", "method": {"name": "PBE", "program": "dft", "in_general": "The crystal is relaxed with density functional theory in a plane-wave PAW code, using PBE, a GGA functional, with spin. DFT starts from a learned potential's guess (PET-MAD or PET-OMat) where that lies near the starting structure, and from the starting structure too where the guess goes far. A few collinear magnetic orders are tried wherever a moment survives, and the relaxation keeps the starting symmetry unless such an order lowers it. All this is at 0 K, for perfectly ordered crystals, without zero-point energy, spin–orbit coupling, a Hubbard U or long-range dispersion forces."}, "values": {"volume_Å3_per_atom": 14.91, "density_g_per_cm3": 4.36, "formation_energy_eV_per_atom": -0.163, "band_gap_eV": 0.0, "magnetic_order": "none"}, "structure": {"cell": {"a": 6.052, "c": 4.884}, "sites": [["Cu", "4a", 0, 0, 0.25], ["Al", "8h", 0.1587, 0.6587, 0]], "relaxed_in": "PBE", "starting_structure": "a measured one from the Crystallography Open Database", "before_relaxation": {"space_group": "I4/mcm", "cell": {"a": 6.067, "c": 4.877}, "sites": [["Cu", "4a", 0, 0, 0.25], ["Al", "8h", 0.1581, 0.6581, 0]]}}, "measured": ["Measured at an unlisted temperature: a = 6.067 Å and c = 4.877 Å (Meetsma et al., Journal of Solid State Chemistry, 1989; COD 9012196). The relaxed volume is 0.3% smaller. In the measured cell, the relaxed fractional coordinates put every atom within 0.01 Å of its measured place."], "notes_on_the_results": {"notes": ["Relaxed CuAl₂: space group I4/mcm, 6 atoms in the primitive cell, 14.91 Å³ per atom, 4.36 g/cm³", "Neighbours: Cu has 2 Cu at 2.44 Å and 8 Al at 2.58 Å. Al has 4 Cu at 2.58 Å and 7 Al (1 at 2.72, 2 at 2.90 and 4 at 3.11 Å).", "Formation energy: −0.163 eV per atom, from fcc Cu (space group Fm-3m) and fcc Al (space group Fm-3m).", "Magnetism: no moments. No lower state came from starting with parallel spins.", "Band gap (PBE): none, so it is a metal. The density of states at the Fermi level, averaged over about 0.1 eV, is 0.35 per eV per atom."]}, "run_times": {"this_calculation": ["PBE single point, 5 runs (6 atoms): from 3 s (320 k-points, light settings) to 5 s (320 k-points, spin-polarised, light settings) on 4 vCPUs, summing to 20 s.", "PBE relaxation, 2 runs (6 atoms): 5 s (8×8×8 k-mesh, 7 steps) and 6 s (10×10×10 k-mesh, 5 steps) on 4 vCPUs (AMD EPYC).", "PBE single point with band energies (6 atoms, 8×8×8 k-mesh, bands at 248 k-points): 9 s on 4 vCPUs (Intel Xeon).", "Together these used 2.7 vCPU-minutes."]}}